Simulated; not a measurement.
{"formula": "CsCdBr3", "space_group": "Pm-3m", "property": "large polarons", "method": {"name": "r²SCAN+rVV10, by Fröhlich's model and Feynman's solution of it, from the band masses, the Born charges and the vibrations at Γ, with the response to a field in r²SCAN", "program": "dft", "known_error": "In our tests on six simple semiconductors and halides, the electrons' coupling lay within 20% of the value that follows from measurements in five (listed by Devreese, arXiv:cond-mat/0004497) and was half of it in CuCl (whose measured phonon we took from memory), and holes, edges of d or f bands and compounds of Pb, Bi or Po weren't tested."}, "notes": ["Spin–orbit coupling is left out. Where an edge is made of the levels of Br, other than s levels, it can change that carrier's mass severalfold, and the other values change with the mass.", "Masses are in electron masses, at the polar phonons' energy from each band edge, and α is the Fröhlich coupling. The model leaves out short-range forces, which can trap a carrier whatever its α.", "The remaining notes are on the crystal's structure and ground state.", "A real form can lie above another if it is made at high pressure or temperature. DFT can also misrank two forms, as r²SCAN puts rutile above anatase, and hcp Co above bcc.", "The gap of a halide in r²SCAN+rVV10 is typically 25 to 35% too narrow, by our tests."], "caution": "Some of these results are doubtful; see the notes after them.", "structure": {"cell": {"a": 5.494}, "sites": [["Cs", "1a", 0, 0, 0], ["Cd", "1b", 0.5, 0.5, 0.5], ["Br", "3c", 0, 0.5, 0.5]], "relaxed_in": "r²SCAN+rVV10", "starting_structure": "a calculated one from the Materials Project"}, "values": {"electron_frohlich_coupling": 2.4, "electron_polaron_binding_meV": 38, "electron_polaron_mass_m_e": 0.31, "hole_frohlich_coupling": 5.73, "hole_polaron_binding_meV": null, "hole_polaron_mass_m_e": null, "mean_longitudinal_polar_phonon_meV": 15}, "ground_state": {"method": "r²SCAN+rVV10", "program": "dft", "energy_above_hull_meV_per_atom": 18, "magnetic_order": "none"}, "notes_on_the_results": {"notes": ["ε∞ is 3.75 and ε₀ is 11.7, and 1/ε∞ − 1/ε₀, as a mean over directions, is 0.181. The longitudinal polar modes that screen most lie between 11 and 24 meV.", "Electrons, at Γ: the conductivity mass is 0.19, and α uses ⟨√m⟩² = 0.19. Summed over the polar modes, α is 2.40, and with a mean phonon of 15 meV the length √(ħ/2mω) is 36.1 Å. The polaron is bound by 38.2 meV, and its mass is 0.31.", "Holes, at R: the conductivity mass is 0.83, and α uses ⟨√m⟩² = 1.1, over 5 bands. Summed over the polar modes, α is 5.73, and with a mean phonon of 15 meV the length √(ħ/2mω) is 15.2 Å. The polaron is bound by 97.7 meV, and its mass is 4.8. The bands' mixing, which is left out, would make the polaron heavier. By direction and band, the masses run from about 0.24 to 28 or more, so one mass stands for them only roughly. The polaron's binding and mass count as no value, since so strongly coupled a carrier may well trap itself and hop, which a large polaron's model doesn't describe. The conductivity mass and the polaron's mass are unsure, since they depend on how the band is interpolated and averaged between the calculated directions. At 0.57 Å⁻¹ from this edge the band is still within 0.02 eV of it, so these carriers' values are rough.", "Each band within 0.12 eV of an edge is calculated out to 0.4 Å⁻¹ from it, and interpolated smoothly between the calculated directions. The conductivity mass is from the carriers' mean squared speed in those bands, by Boltzmann's weights. Their kT is set to two fifths of the phonons' energy, so that a parabolic band's current would be carried at that energy.", "For the coupling and the range of masses, a band is taken as a parabola in each direction, which understates α and the polaron's mass where it flattens further out. Where it doesn't reach the phonons' energy, the parabola is fitted where it comes nearest to that, and is rough. In the coupling, a split-off band counts by its Boltzmann factor at 300 K, or is left out if it's over 0.04 eV away and flat in some direction. A polaron's mass is the conductivity mass times the factor that Feynman's whole solution gives for the ellipsoid that best fits its band.", "With so narrow a calculated gap, ε∞ and a light band's mass can be far off, and the polarons' values with them.", "The remaining notes are on the crystal's structure and ground state.", "The crystal lies 18 meV per atom above another structure of this formula, one from the Materials Project in space group P6_3/mmc."]}, "run_times": {"this_property": ["r²SCAN+rVV10 finite-difference Γ-point phonons with their ground state (5 atoms, 5×5×5 k-mesh): 12 s on 16 vCPUs (Intel Xeon).", "r²SCAN DFPT permittivity and Born charges with their ground state (5 atoms, 5×5×5 k-mesh, further k-points of its own for the field's response): 23 s on 4 vCPUs (Intel Xeon).", "r²SCAN+rVV10 single point with band energies, 2 runs (5 atoms, 54 k-points, bands at 49 k-points): 16 s each on 4 vCPUs (Intel Xeon).", "Together these used 6.9 vCPU-minutes."]}}